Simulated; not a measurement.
{"formula": "ZrTi3Ge2", "space_group": "I4mm", "property": "Bader charges", "method": {"name": "r²SCAN, with Bader's analysis of the density", "program": "our DFT code", "known_error": "In our tests on over 100 crystals, our DFT code's and VASP's mean charges of an element differed by 0.01 e in the median, and by about 0.3 e at most, in perchlorates, where our DFT code's match a calculation with all the electrons."}, "notes": ["Sites are numbered by element in the order of the structure's list, and are given only where an element's atoms differ by 0.05 e or more.", "A Bader charge is not an oxidation state: in a salt it's usually smaller, and in an alloy it also counts how the atoms share the space.", "Our own script averages the atoms' charges, and gives any maximum of the density on a bond between two like atoms of a non-metal or metalloid to those atoms.", "Electrons between the atoms, as in an electride, count as an atom's unless the density has a maximum there.", "The remaining notes are on the crystal's structure and ground state.", "r²SCAN can give a metal moments that are too large, or that the real one lacks, and can choose the wrong order."], "structure": {"cell": {"a": 3.784, "c": 14.553}, "sites": [["Zr", "2a", 0, 0, 0], ["Ti", "2a", 0, 0, 0.3554], ["Ti", "4b", 0, 0.5, 0.1812], ["Ge", "2a", 0, 0, 0.5453], ["Ge", "2a", 0, 0, 0.8134]], "relaxed_in": "r²SCAN", "starting_structure": "a calculated one, made by putting other elements into a structure from the Materials Project or the Crystallography Open Database and relaxing it with the learned potential PET-OMat"}, "values": {"mean_charges_e": {"Zr": 1.34, "Ti": 0.88, "Ge": -1.99}, "charges_of_unlike_sites_e": {"Ti1": 1.18, "Ti2": 0.72}, "mean_basin_volumes_Å3": {"Zr": 15.7, "Ti": 13.0, "Ge": 24.8}}, "ground_state": {"method": "r²SCAN", "program": "our DFT code", "energy_above_hull_meV_per_atom": 34, "magnetic_order": "antiferromagnetic"}, "run_times": {"this_property": ["Our DFT code, r²SCAN single point with Bader charges (12 atoms, 588 k-points, spin-polarised): 47 s on 16 vCPUs (AMD EPYC)."]}}